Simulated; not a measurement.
{"formula": "Ta2P3Se8", "space_group": "Pbam", "property": "band gap", "method": {"name": "HSE06, without phonons or spin–orbit coupling, but for the values that name the coupling", "program": "dft", "known_error": "In our tests HSE06 closed several narrow gaps, of up to 0.3 eV, and an optical one of 0.75 eV. A zero can also be false where the real crystal has a lower symmetry."}, "notes": ["The calculation keeps the crystal's symmetry, so it could miss a gap that needs orbitals or charges to order, or atoms to pair."], "values": {"band_gap_eV": 0.0, "band_gap_with_spin_orbit_eV": 0.0}, "structure": {"cell": {"a": 10.568, "b": 17.077, "c": 3.34}, "sites": [["Ta", "4g", 0.2212, 0.1047, 0], ["P", "2b", 0, 0, 0.5], ["P", "4h", 0.1248, 0.6847, 0.5], ["Se", "4g", 0.027, 0.6014, 0], ["Se", "4g", 0.2611, 0.2594, 0], ["Se", "4h", 0.0436, 0.1428, 0.5], ["Se", "4h", 0.2379, 0.9885, 0.5]], "relaxed_in": "r²SCAN+rVV10", "starting_structure": "a calculated one from the Alexandria database"}, "ground_state": {"method": "r²SCAN+rVV10", "program": "dft", "energy_above_hull_meV_per_atom": 119, "band_gap_eV": 0.0, "band_gap_with_spin_orbit_eV": 0.0, "magnetic_order": "none"}, "notes_on_the_results": {"notes": ["When HSE06 is made self-consistent with spin–orbit coupling, there is still no gap."]}, "run_times": {"this_property": ["HSE06 single point with band energies (26 atoms, 24 k-points, bands at 8 k-points): 60 s on 32 vCPUs (Intel Xeon).", "HSE06 single point (26 atoms, 24 k-points): 50 s on 32 vCPUs (Intel Xeon).", "r²SCAN+SOC single point with band energies (26 atoms, 60 k-points, with a search for the band edges over many further k-points): 1.7 min on 16 vCPUs (Intel Xeon).", "HSE06+SOC single point with band energies (26 atoms, 24 k-points, bands at 3 k-points): 16 min on 16 vCPUs (Intel Xeon).", "r²SCAN single point (26 atoms, 20 k-points): 22 s on 4 vCPUs (Intel Xeon).", "r²SCAN single point (26 atoms, 192 k-points): 34 s on 16 vCPUs (Intel Xeon).", "r²SCAN single point with band energies (26 atoms, 84 k-points, bands at 108 k-points): 56 s on 16 vCPUs (Intel Xeon).", "Together these used 6.1 vCPU-hours."]}}